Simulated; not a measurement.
{"formula": "Ba5Nb4O15", "space_group": "P-3m1", "property": "an insulator's gap by GW with its levels iterated, and r²SCAN's screening held", "method": {"name": "evGW₀, starting from the crystal as relaxed in r²SCAN", "program": "VASP 6.6.1; our DFT code", "as_run": ["evGW₀, by VASP on top of our DFT code's G₀W₀, on the structure that r²SCAN relaxed in our DFT code, without spin–orbit coupling or phonons. The levels in G are iterated, while the orbitals and the screening stay r²SCAN's."], "by_quantity": ["band gap, least direct gap: evGW₀"], "in_general": "The quasiparticle levels are put back into the Green's function until they reproduce themselves, while the orbitals and the screening stay r²SCAN's. That suits s and p semiconductors, and fails where r²SCAN's bands are poor. Spin–orbit coupling and phonons are left out. On nine simple solids it missed measured gaps, with phonons' effect removed, by 0.1 eV on average and 0.4 at worst. Our DFT code calculates the first step and VASP the further cycles. Our own scripts extrapolate the first step in plane waves and k-points, add the cycles' change, and interpolate onto denser bands."}, "notes": ["evGW₀, by VASP on top of our DFT code's G₀W₀, on the structure that r²SCAN relaxed in our DFT code, without spin–orbit coupling or phonons. The levels in G are iterated, while the orbitals and the screening stay r²SCAN's."], "caution": "Some of these results are doubtful; see the notes after them.", "values": {"band_gap_by_evGW₀_in_eV": 4.75, "least_direct_gap_by_evGW₀_in_eV": 4.75}, "structure": {"cell": {"a": 5.811, "c": 11.821}, "sites": [["Ba", "1a", 0, 0, 0], ["Ba", "2d", "1/3", "2/3", 0.2083], ["Ba", "2d", "1/3", "2/3", 0.5708], ["Nb", "2c", 0, 0, 0.317], ["Nb", "2d", "1/3", "2/3", 0.8948], ["O", "3e", 0.5, 0, 0], ["O", "6i", 0.1634, 0.8366, 0.3871], ["O", "6i", 0.1696, 0.8304, 0.8082]], "relaxed_in": "r²SCAN", "starting_structure": "a measured one from the Crystallography Open Database"}, "notes_on_the_results": {"notes": ["Band gap by evGW₀: 4.75 eV, direct, at Γ. Other k-points, in another valley or along a flat band, lie so near an edge in energy that whether the gap is direct is too close to tell.", "Between the two edge states r²SCAN gives a gap of 3.23 eV, one step of GW from it gives 4.51 and evGW₀ gives 4.75.", "One step keeps only the share Z of the correction, 0.75 at the top and 0.79 at the bottom, and iterating the levels restores part of the rest.", "Convergence: the first step is our DFT code's, extrapolated in its k-mesh and basis, with a remainder that is fitted to higher cutoffs in small cells. What the cycles add to it is VASP's, on 4 k-points with the screening cut off at 100 eV. The numerical error is about ±0.10 eV, its largest part from the first step's extrapolations."], "on_the_method": {"caveats": ["The numerical error is about ±0.10 eV, its largest part from the first step's extrapolations."], "uncertainty_of_the_calculation": {"band gap": "0.1 eV"}}}, "run_times": {"this_calculation": ["Our DFT code, G₀W₀@r²SCAN quasiparticle energies with their ground state, 3 runs (24 atoms): from 1.8 min (4 k-points, 881 bands, 100 eV screening cutoff) to 8.8 min (4 k-points, 941 bands, 105 eV screening cutoff) on 4 vCPUs (AMD EPYC), summing to 14 min.", "Our DFT code, G₀W₀@r²SCAN quasiparticle energies with their ground state, 2 runs (24 atoms): 3.7 min (18 k-points, 881 bands, 100 eV screening cutoff) and 6.6 min (4 k-points, 1,760 bands, 165 eV screening cutoff) on 16 vCPUs.", "Our DFT code, G₀W₀@r²SCAN quasiparticle energies with their ground state (24 atoms, 4 k-points, 3,387 bands, 260 eV screening cutoff): 8.4 min on 60 vCPUs (AMD EPYC).", "Our DFT code, r²SCAN single point with band energies (24 atoms, 36 k-points, bands at 5 k-points): 11 s on 4 vCPUs (AMD EPYC)."]}}